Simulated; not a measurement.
{"film": "hydrogenated amorphous silicon nitride (SiN:H) with 20% H", "guest": "Ca", "charge": "0", "method": "Plane-wave PAW DFT in our DFT code, at Γ, in fixed periodic cells with one added atom of the guest. Many starts were proposed by a learned potential, and r²SCAN found every structure here, with a cutoff of 330 eV, coarse grids and a held total spin. Energies are single points at those structures, with a free spin and the program's search for lower electronic states, in r²SCAN, r²SCAN+rVV10 and PBEsol at 570 eV, and in HSE06 and DD-PBE0 at 510 eV. (The cutoffs are smooth, and the program's warnings quote their upper ends, 10% higher.) Another method may prefer another site, spin or path than r²SCAN's. DD-PBE0 is PBE0 with 1/ε∞ of exact exchange, here 0.28. A full shell with a wide gap was tested for a magnetic state only in r²SCAN. There is no spin–orbit coupling, and no thermal or zero-point term. A cell's highest filled and lowest empty Kohn–Sham levels are given where they lie at the guest, shifted for its images, which can put them outside the gap.", "cells": "The film is modelled by 5 periodic cells, with no surface, which were chosen from 12 for a low energy and a wide gap. Each was built from chosen groups, with no dangling bond, by Wooten, Winer and Weaire's bond switching on our own rough springs, at a chosen 2.5 g/cm³, so its chemistry is assumed, and a deposited film has more defects. The learned potential PET-MAD-S 1.6 then relaxed each, with or without a brief anneal, and kept whichever of 40 or more local disturbances lowered it, and r²SCAN+rVV10 relaxed it to zero stress. This record uses 4 of them. Once relaxed, the fourth has one twofold N.", "check_against_measurements": "This film and charge haven't been checked. In the method's main check, which it missed, singly charged ions' barriers in SiO₂ and As₂Se₃ were about a quarter too low. Six looser comparisons were from 56% too low to 31% too high, and four disputed or doubtful measurements were missed by factors of 2 to 9.", "known_errors": "Cells' barriers scatter by a median 21% of their mean. A missed chain leaves a barrier too high, and a missed site too low. Searched twice as hard from another seed, 11 barriers under 2.8 eV moved by a mean of 7% (37% at worst). Higher ones are usually too high: 11 moved by a mean of 12% (39% at worst), mostly downwards. The RPA, at r²SCAN's structures, differed from 113 full shells' barriers by a mean of 4%, and VASP's r²SCAN from 14 barriers by 1%. In cells four times as large, 9 barriers at charge +1 moved by a mean of 1.4%, and 3 other saddles weren't found again. Real films have rarer and deeper traps, and other defects, than a few small cells do.", "film_alone": {"atoms_in_a_cell": {"Si": 44, "N": 62, "H": 26}, "density_g_per_cm3": 2.55, "r²SCAN_permittivity_at_Γ_as_a_median_of_three_cells": {"static": 6.71, "optical": 3.53}, "gap_at_Γ_eV": {"r²SCAN": 4.3, "r²SCAN+rVV10": 4.19, "PBEsol": 3.71, "HSE06": 5.17, "DD-PBE0": 6.19}, "flaws_summed_over_these_cells": {"N with 4 bonds": 1, "N with 2 bonds": 1}}, "definitions": "A cell's barrier is the highest top on the lowest chain of hops found that takes the guest from its lowest site to a site at least 10 Å away, and counts from the lowest site. The search, in r²SCAN, pulled the guest from the low sites in many directions, ran elastic bands between some of them, converged the saddles that mattered, and relaxed to both sides of each. The other methods were run only at the first site and r²SCAN's one or two highest tops, so they can miss their own highest. It's that atom's own barrier, with no field and no other defect. The charge is the whole cell's, and the barrier has no correction for its images. The film's strain energy is that of its atoms as they stand, with the guest taken away, over the untouched film. Its lasting change compares the last site with the first, each emptied and relaxed. Two of the film's atoms count as bonded up to 0.33 Å over their covalent radii's sum, unless both are Si, Ge, B or P and they share two or more N, O or C neighbours. A bond is listed as broken or made only if their distance also changes by over 0.5 Å, and a metal's contacts with metals, Si or Ge aren't listed.", "this_charge's_mean_energy_over_the_stablest_at_mid-gap_eV": {"r²SCAN": 0.0, "HSE06": 0.0}, "mean_barrier_eV": {"r²SCAN": 2.55, "r²SCAN+rVV10": 2.56, "PBEsol": 2.41, "HSE06": 2.5, "DD-PBE0": 2.51}, "methods_spread_percent_of_r²SCAN's": 6, "methods_agree_on_the_cells'_order": false, "rates": {"about": "log₁₀ of the rate a second of such a move, from each method's mean barrier, with an assumed prefactor of 10¹³ a second, no field, and the film and the charge unchanged. An error of 0.2 eV is 1.5 powers of ten at 400 °C.", "100 °C": {"r²SCAN": -21.4, "r²SCAN+rVV10": -21.6, "PBEsol": -19.5, "HSE06": -20.8, "DD-PBE0": -20.9, "r²SCAN's_slowest_and_fastest_cells": [-30.5, -17.2]}, "400 °C": {"r²SCAN": -6.1, "r²SCAN+rVV10": -6.2, "PBEsol": -5.0, "HSE06": -5.7, "DD-PBE0": -5.8, "r²SCAN's_slowest_and_fastest_cells": [-11.1, -3.7]}}, "by_cell": {"cell 1": {"search": "230 pulls and 5 bands met 63 sites and 10 converged saddles, in 6,226 force calls, of which the last 3,648 gained little or nothing.", "barrier_eV": {"r²SCAN": 2.38, "r²SCAN+rVV10": 2.37, "PBEsol": 2.18, "HSE06": 2.36, "DD-PBE0": 2.37}, "r²SCAN": {"lowest_site": {"film's_bonds_changed": {"broken": {"Si–N": 1, "N–H": 1}, "made": {"Si–H": 1}}, "neighbours_Å": "H 2.21, N 2.29, H 2.48, N 2.57, N 2.60, N 2.77", "guest's_Bader_charge_e": 1.58, "cell's_moment_μB": 0, "film's_strain_energy_eV": 4.66, "atoms_within_3.6_Å_of_the_guest_xyz": "H 1.15 1.88 0.09; N 0.90 -0.35 2.08; H -0.92 -1.87 1.34; N -0.37 -1.41 -2.11; N -2.46 -0.26 -0.83; N -0.91 2.21 -1.40; H -0.28 -0.74 -2.88; Si -0.05 -1.61 2.56; H -3.00 -0.41 0.02; Si -2.52 1.37 -1.56; Si -2.07 -1.77 -1.82; Si 2.08 2.26 1.19; Si 1.10 -2.42 -2.11; H 2.91 -1.54 -0.86; N 2.53 -1.44 -1.80; N 3.09 0.91 1.40"}, "highest_top": {"distance_from_the_lowest_site_Å": 4.3, "film's_bonds_changed_since_then": "none", "neighbours_Å": "H 2.06, N 2.31, N 2.32, H 2.34, H 2.49", "guest's_Bader_charge_e": 1.59, "cell's_moment_μB": 0, "lowest_empty_level": {"over_the_film's_valence_edge_eV": 3.48, "share_on_the_guest": 0.36}, "film's_strain_energy_eV": 5.63, "atoms_within_3.6_Å_of_the_guest_xyz": "H -1.39 0.34 1.47; N 1.18 -0.64 -1.87; N 0.90 -0.10 2.14; H -1.58 0.35 -1.69; H -0.96 -1.80 1.43; H 1.47 0.29 -2.19; H 1.83 -0.50 2.01; Si 2.51 -1.35 -0.94; Si -0.13 -1.53 2.63; N 3.09 -0.10 0.05; Si -2.81 -0.03 1.29; N -2.92 -1.24 -0.08; N 1.85 -2.68 -0.07; Si -2.85 -0.46 -1.65; H 2.41 2.24 -0.84; H -0.68 3.25 1.06"}, "hops": [{"top_eV": 1.33, "neighbours_at_the_top_Å": "N 2.21, H 2.42, H 2.43, N 2.70, N 2.78", "next_site_eV": 0.56, "neighbours_there_Å": "N 2.49, H 2.50, N 2.51, N 2.57, N 2.67, N 2.83", "guest_moves_Å": 3.4, "film's_largest_move_Å": 1.4}, {"top_eV": 1.58, "top_is": "a site with next to no barrier beside it", "neighbours_at_the_top_Å": "N 2.44, H 2.52, H 2.62, N 2.67, N 2.80, N 2.90, N 3.03", "next_site_eV": 0.76, "neighbours_there_Å": "H 2.48, N 2.50, N 2.55, N 2.56, N 2.58, N 2.82", "guest_moves_Å": 0.0, "film's_largest_move_Å": 1.8, "lesser_sites_passed": 1}, {"top_eV": 1.2, "neighbours_at_the_top_Å": "H 2.33, N 2.43, H 2.47, N 2.47, N 2.48, N 2.63, N 2.83", "next_site_eV": 0.07, "neighbours_there_Å": "H 2.24, N 2.30, H 2.44, N 2.56, N 2.59, N 2.73", "guest_moves_Å": 3.5, "film's_largest_move_Å": 1.0, "lesser_sites_passed": 1}, {"top_eV": 2.38, "neighbours_at_the_top_Å": "H 2.06, N 2.31, N 2.32, H 2.34, H 2.49", "next_site_eV": 1.87, "neighbours_there_Å": "H 2.22, N 2.43, N 2.51, N 2.51, H 2.63", "guest_moves_Å": 5.9, "film's_largest_move_Å": 1.3, "lesser_sites_passed": 1}, {"top_eV": 2.14, "neighbours_at_the_top_Å": "H 2.19, H 2.35, N 2.50, N 2.85", "next_site_eV": 0.95, "neighbours_there_Å": "N 2.41, N 2.41, N 2.50, N 2.63, N 2.97, N 3.00", "guest_moves_Å": 4.8, "film's_largest_move_Å": 1.7, "lesser_sites_passed": 3}, {"top_eV": 1.65, "neighbours_at_the_top_Å": "H 2.09, H 2.23, N 2.24, H 2.48, N 2.79, N 2.80", "next_site_eV": 1.26, "neighbours_there_Å": "H 2.11, H 2.25, N 2.37, H 2.51, N 2.56, N 2.82, N 2.86, N 2.89", "guest_moves_Å": 4.5, "film's_largest_move_Å": 1.9, "lesser_sites_passed": 1}], "film's_bonds_changed_at_the_end": "none", "lasting_change_in_the_film_eV": 0.0}}, "cell 2": {"search": "4 paths that a learned potential proposed, 444 pulls (110 of them drawing together atoms of the film that had lost a bond) and 11 bands met 255 sites and 53 converged saddles, in 24,002 force calls, of which the last 4,079 gained little or nothing.", "barrier_eV": {"r²SCAN": 2.35, "r²SCAN+rVV10": 2.36, "PBEsol": 2.1, "HSE06": 2.27, "DD-PBE0": 2.27}, "r²SCAN": {"lowest_site": {"film's_bonds_changed": {"broken": {"N–H": 2}, "made": {"H–H": 1}}, "neighbours_Å": "H 2.22, N 2.36, N 2.39, H 2.45, N 2.59, N 2.96", "guest's_Bader_charge_e": 1.6, "cell's_moment_μB": 0, "film's_strain_energy_eV": 5.78, "atoms_within_3.6_Å_of_the_guest_xyz": "H 0.06 2.22 -0.11; N -0.97 -0.69 -2.03; N 0.07 -0.79 2.25; H -2.22 -0.55 0.88; H -2.49 -0.35 0.20; N 2.41 -0.16 -0.93; H 1.99 -0.66 -1.74; N 2.05 1.17 1.78; Si 1.70 -0.41 2.44; N 2.56 -1.61 1.45; H 2.88 1.25 1.19; Si -1.38 0.54 -3.15; H -2.93 1.83 0.62; Si 0.23 3.44 0.69; Si -1.32 -2.36 -2.32; Si 3.31 -1.39 -0.06"}, "highest_top": {"distance_from_the_lowest_site_Å": 4.1, "film's_bonds_changed_since_then": {"broken": {"H–H": 1}, "made": {"Si–H": 1, "N–H": 1}}, "neighbours_Å": "H 2.04, H 2.08, N 2.37, N 2.53", "guest's_Bader_charge_e": 1.58, "cell's_moment_μB": 0, "film's_strain_energy_eV": 6.3, "atoms_within_3.6_Å_of_the_guest_xyz": "H -1.94 0.42 0.49; H 0.34 1.36 1.53; N 1.61 -0.35 -1.70; H -1.78 -1.29 1.24; N -0.92 -2.19 -0.89; H -1.32 2.33 0.12; H 2.56 -0.10 -1.39; H -0.36 0.60 -2.93; Si -2.34 -1.91 0.04; H -2.86 0.04 -1.18; Si -2.54 1.72 0.95; N 1.46 -2.91 -0.12; Si 1.73 -2.18 -1.77; Si 1.11 1.00 -2.96; Si 1.36 1.60 2.59; N -3.21 -0.89 -1.00; Si -0.17 -3.49 0.10; H 2.06 2.73 0.77"}, "hops": [{"top_eV": 1.67, "top_is": "the highest point of a pull or a band, as no saddle converged", "neighbours_at_the_top_Å": "H 2.09, N 2.25, N 2.39, N 3.05", "next_site_eV": 0.66, "neighbours_there_Å": "H 2.21, H 2.21, H 2.31, N 2.33, N 2.66, N 3.06", "guest_moves_Å": 0.1, "film's_largest_move_Å": 2.2}, {"top_eV": 2.35, "neighbours_at_the_top_Å": "H 2.04, H 2.08, N 2.37, N 2.53", "next_site_eV": 1.72, "neighbours_there_Å": "H 2.14, H 2.17, N 2.30, H 2.50, H 2.51, N 2.55, N 2.82", "guest_moves_Å": 4.2, "film's_largest_move_Å": 3.4, "lesser_sites_passed": 6}, {"top_eV": 2.24, "neighbours_at_the_top_Å": "H 2.07, H 2.12, H 2.19, N 2.35, N 2.41, H 2.47", "next_site_eV": 1.74, "neighbours_there_Å": "H 2.04, H 2.15, N 2.43, N 2.51, N 2.59", "guest_moves_Å": 4.0, "film's_largest_move_Å": 2.0}, {"top_eV": 2.24, "neighbours_at_the_top_Å": "H 1.93, N 2.38, N 2.42, N 2.53, N 2.80", "next_site_eV": 0.7, "neighbours_there_Å": "H 2.31, N 2.44, N 2.72, N 2.77, N 2.96, N 3.04", "guest_moves_Å": 1.9, "film's_largest_move_Å": 3.4, "lesser_sites_passed": 4}, {"top_eV": 1.32, "neighbours_at_the_top_Å": "N 2.24, H 2.28, N 2.38, N 2.50, N 2.87, N 2.94", "next_site_eV": 0.65, "neighbours_there_Å": "H 2.27, N 2.43, N 2.55, N 2.57, N 2.69, N 2.82, N 3.04", "guest_moves_Å": 4.8, "film's_largest_move_Å": 2.0, "lesser_sites_passed": 2}, {"top_eV": 1.43, "neighbours_at_the_top_Å": "H 2.21, H 2.22, N 2.50, N 2.53, N 2.66, N 2.74, N 2.79", "next_site_eV": 0.52, "neighbours_there_Å": "H 2.20, H 2.25, N 2.33, N 2.55, N 2.57, N 2.58, N 2.66", "guest_moves_Å": 2.4, "film's_largest_move_Å": 1.8, "lesser_sites_passed": 1}], "film's_bonds_changed_at_the_end": {"broken": {"Si–H": 1, "H–H": 1}, "made": {"Si–H": 2, "N–H": 1}}, "lasting_change_in_the_film_eV": -0.29}}, "cell 3": {"search": "11 paths that a learned potential proposed, 630 pulls (28 of them drawing together atoms of the film that had lost a bond) and 16 bands met 208 sites and 78 converged saddles, in 23,495 force calls, of which the last 3,834 gained little or nothing.", "barrier_eV": {"r²SCAN": 2.24, "r²SCAN+rVV10": 2.26, "PBEsol": 2.41, "HSE06": 2.3, "DD-PBE0": 2.32}, "r²SCAN": {"lowest_site": {"film's_bonds_changed": {"broken": {"Si–N": 2, "N–H": 2}, "made": {"Si–N": 2, "Si–H": 1, "N–H": 1}}, "neighbours_Å": "N 2.42, N 2.46, N 2.47, N 2.48, N 2.57, N 2.58, H 2.60", "guest's_Bader_charge_e": 1.54, "cell's_moment_μB": 0, "film's_strain_energy_eV": 4.74, "atoms_within_3.6_Å_of_the_guest_xyz": "N 1.68 -1.62 0.66; N 1.03 2.21 0.29; N 0.58 -0.95 -2.21; N -2.15 -1.15 0.50; H -0.14 -1.64 -1.93; N -1.60 0.62 -1.92; N -0.45 -0.67 2.45; H 0.09 -2.60 -0.15; H 2.53 0.29 -0.80; H 0.33 2.58 0.94; Si -0.21 0.41 -2.93; H -1.81 1.60 -1.75; Si 0.89 -1.91 2.12; Si 2.94 -0.53 0.35; N -0.63 -2.89 -0.80; H -0.96 2.80 -0.96; Si 0.46 2.85 -1.26; Si -1.56 -1.94 1.96; N 0.70 1.86 -2.61; N -2.51 1.28 1.72; Si -2.22 -2.38 -0.70; N 2.80 0.47 1.77; Si -1.42 0.64 3.03; Si -3.39 0.05 0.76; Si 2.44 2.12 1.34"}, "highest_top": {"distance_from_the_lowest_site_Å": 10.0, "film's_bonds_changed_since_then": {"broken": {"Si–N": 1}}, "neighbours_Å": "H 2.18, H 2.26, N 2.40, N 2.77", "guest's_Bader_charge_e": 1.63, "cell's_moment_μB": 0, "lowest_empty_level": {"over_the_film's_valence_edge_eV": 3.02, "share_on_the_guest": 0.4}, "film's_strain_energy_eV": 5.72, "atoms_within_3.6_Å_of_the_guest_xyz": "H -1.55 -0.23 1.52; H 0.87 -2.04 -0.43; N 0.97 1.72 -1.36; H 0.74 1.10 -2.16; N -1.66 2.14 -0.58; H 1.44 1.58 1.79; H -1.65 2.33 0.42; N 2.17 0.86 1.84; H -0.40 0.71 2.99; H -2.92 -0.07 -1.16; Si -0.33 3.06 -1.36; N -2.97 -1.07 -1.30; H -0.77 -2.15 -2.70; Si -2.56 -1.20 2.15"}, "hops": [{"top_eV": 2.07, "neighbours_at_the_top_Å": "H 2.16, N 2.31, N 2.34, H 2.47, N 2.85, N 2.93, N 2.95", "next_site_eV": 0.9, "neighbours_there_Å": "H 2.32, H 2.35, N 2.56, N 2.57, N 2.60, N 2.61, N 2.62, N 2.69, N 2.71", "guest_moves_Å": 3.6, "film's_largest_move_Å": 2.2, "lesser_sites_passed": 1}, {"top_eV": 2.03, "top_is": "the highest point of a pull or a band, as no saddle converged", "neighbours_at_the_top_Å": "H 2.23, N 2.39, N 2.46, N 2.48, N 2.49, H 2.51, Si 2.68, N 2.71, N 2.85", "next_site_eV": 0.33, "neighbours_there_Å": "H 2.23, H 2.35, N 2.54, N 2.56, N 2.58, N 2.58, N 2.64, N 2.66, N 2.74", "guest_moves_Å": 0.1, "film's_largest_move_Å": 2.4}, {"top_eV": 2.01, "neighbours_at_the_top_Å": "H 2.17, N 2.28, N 2.30, N 2.40, H 2.56, N 2.75, N 2.81", "next_site_eV": 1.4, "neighbours_there_Å": "N 2.29, H 2.39, N 2.42, N 2.45, N 2.46, N 2.47, N 2.57", "guest_moves_Å": 3.3, "film's_largest_move_Å": 1.4}, {"top_eV": 1.83, "neighbours_at_the_top_Å": "N 2.19, H 2.27, H 2.27, N 2.35, N 2.43", "next_site_eV": 0.24, "neighbours_there_Å": "N 2.32, N 2.47, H 2.56, N 2.61, N 2.71, N 2.77, N 2.97", "guest_moves_Å": 2.4, "film's_largest_move_Å": 1.4, "lesser_sites_passed": 1}, {"top_eV": 0.85, "neighbours_at_the_top_Å": "N 2.38, N 2.51, N 2.52, N 2.52, N 2.63", "next_site_eV": 0.47, "neighbours_there_Å": "H 2.17, N 2.31, N 2.43, N 2.48, N 2.49", "guest_moves_Å": 1.8, "film's_largest_move_Å": 2.8, "lesser_sites_passed": 5}, {"top_eV": 2.24, "neighbours_at_the_top_Å": "H 2.18, H 2.26, N 2.40, N 2.77", "next_site_eV": 1.63, "neighbours_there_Å": "H 2.38, N 2.40, H 2.40, H 2.43, H 2.45, N 2.61", "guest_moves_Å": 5.3, "film's_largest_move_Å": 1.0, "lesser_sites_passed": 2}], "film's_bonds_changed_at_the_end": "none", "lasting_change_in_the_film_eV": 0.0}}, "cell 4": {"search": "8 paths that a learned potential proposed, 522 pulls (91 of them drawing together atoms of the film that had lost a bond) and 20 bands met 290 sites and 74 converged saddles, in 26,357 force calls, of which the last 7,294 gained little or nothing.", "barrier_eV": {"r²SCAN": 3.22, "r²SCAN+rVV10": 3.26, "PBEsol": 2.96, "HSE06": 3.09, "DD-PBE0": 3.09}, "r²SCAN": {"lowest_site": {"film's_bonds_changed": {"broken": {"Si–N": 1, "N–H": 1}, "made": {"Si–H": 1}}, "neighbours_Å": "H 2.20, N 2.33, N 2.37, H 2.57, N 2.67", "guest's_Bader_charge_e": 1.59, "cell's_moment_μB": 0, "film's_strain_energy_eV": 5.32, "atoms_within_3.6_Å_of_the_guest_xyz": "H 0.23 0.25 2.18; N 1.96 -1.27 -0.07; N 0.72 2.24 -0.29; H -0.39 1.46 -2.08; N -2.49 0.66 0.68; N -0.73 0.64 -2.60; N 0.35 -2.31 2.08; H -2.98 -0.16 1.04; Si -0.55 3.19 0.28; Si 0.43 -0.90 3.11; Si 0.63 -0.31 -3.22; Si 1.92 -2.41 -1.30; N 0.99 -1.94 -2.71; N -2.16 2.76 -0.71; N 2.13 0.46 -2.84; N -0.99 2.82 1.98"}, "highest_top": {"distance_from_the_lowest_site_Å": 9.0, "film's_bonds_changed_since_then": {"broken": {"Si–N": 1, "Si–H": 1}, "made": {"Si–H": 1, "Si–N": 2}}, "neighbours_Å": "H 2.19, N 2.21, H 2.34, N 2.34, N 2.69, N 2.96", "guest's_Bader_charge_e": 1.56, "cell's_moment_μB": 0, "film's_strain_energy_eV": 7.26, "atoms_within_3.6_Å_of_the_guest_xyz": "H 1.18 -1.63 0.86; N -1.09 0.89 -1.70; H 1.87 1.24 0.64; N -2.09 -0.44 0.94; N 1.36 -1.00 1.65; H -1.58 1.70 -1.33; N 1.27 0.10 -2.37; Si 2.60 -0.03 0.93; H -2.03 -0.36 1.96; H 0.41 2.82 0.65; N -1.95 -1.78 -1.34; N 2.83 -0.73 -0.64; Si -2.33 -0.26 -2.06; Si 0.18 1.24 -2.86; Si -2.34 -2.17 0.40; H 1.25 -0.78 -2.88; N -0.99 -3.17 1.17; Si -3.44 0.61 0.47; H 0.40 1.24 3.29; Si 2.91 0.44 -1.97"}, "hops": [{"top_eV": 2.06, "neighbours_at_the_top_Å": "N 2.33, N 2.40, H 2.64, N 2.81, N 3.02", "next_site_eV": 0.66, "neighbours_there_Å": "N 2.35, N 2.44, N 2.59, N 2.77", "guest_moves_Å": 1.4, "film's_largest_move_Å": 3.7}, {"top_eV": 2.28, "neighbours_at_the_top_Å": "N 2.34, N 2.49, N 2.50, N 2.74", "next_site_eV": 0.27, "neighbours_there_Å": "N 2.31, N 2.52, N 2.59, N 2.79", "guest_moves_Å": 0.1, "film's_largest_move_Å": 5.4, "lesser_sites_passed": 1}, {"top_eV": 3.15, "neighbours_at_the_top_Å": "H 2.02, N 2.42, N 2.44", "next_site_eV": 2.21, "neighbours_there_Å": "H 2.10, H 2.40, N 2.56, N 2.70, N 2.74, N 2.86, N 2.94", "guest_moves_Å": 6.1, "film's_largest_move_Å": 2.0, "lesser_sites_passed": 4}, {"top_eV": 3.07, "neighbours_at_the_top_Å": "H 2.05, H 2.26, N 2.50, H 2.53, N 3.03", "next_site_eV": 2.0, "neighbours_there_Å": "N 2.39, N 2.46, N 2.46, N 2.61", "guest_moves_Å": 4.6, "film's_largest_move_Å": 2.0, "lesser_sites_passed": 1}, {"top_eV": 2.58, "neighbours_at_the_top_Å": "H 2.19, H 2.24, N 2.28, H 2.40, N 2.57, N 2.76", "next_site_eV": 1.3, "neighbours_there_Å": "H 2.33, N 2.39, N 2.50, N 2.52, H 2.64, N 2.91, N 3.04", "guest_moves_Å": 3.2, "film's_largest_move_Å": 1.7, "lesser_sites_passed": 1}, {"top_eV": 3.22, "neighbours_at_the_top_Å": "H 2.19, N 2.21, H 2.34, N 2.34, N 2.69, N 2.96", "next_site_eV": 0.53, "neighbours_there_Å": "N 2.41, N 2.45, N 2.62, N 2.63, N 2.69, N 2.72", "guest_moves_Å": 4.5, "film's_largest_move_Å": 2.0, "lesser_sites_passed": 2}], "film's_bonds_changed_at_the_end": {"broken": {"Si–N": 1, "Si–H": 1}, "made": {"Si–H": 1, "Si–N": 2}}, "lasting_change_in_the_film_eV": 0.99}}}, "doubts": ["Some of these results are doubtful; see the notes after them."], "notes_on_the_results": {"doubts": ["At the lowest site in cell 4, the guest binds to or undoes a flaw of the cell's own (N with 2 bonds), which may hold some of the charge, and may be rarer in a real film.", "In cell 4 the guest leaves the film damaged, so a lower way probably exists, which may be a collective one."]}, "run_times": ["further relaxations at one charge, in r²SCAN at the searches' cutoff, in our DFT code, 4 runs (133 atoms): 802 to 1,364 s each on 8 vCPUs (AMD EPYC).", "a stretch of the search for hops, in r²SCAN at the searches' cutoff, in our DFT code, 12 runs (133 atoms): 5 to 7,815 s each on 8 vCPUs (AMD EPYC, Intel Xeon).", "single points in r²SCAN, with the search for lower states, in our DFT code, 16 runs (132 to 133 atoms): 196 to 1,684 s each on 8 vCPUs (AMD EPYC, Intel Xeon).", "single points in r²SCAN, then r²SCAN+rVV10, then PBEsol, with the search for lower states, in our DFT code, 11 runs (133 atoms): 60 to 159 s each on 8 vCPUs (AMD EPYC, Intel Xeon).", "single points in HSE06, then DD-PBE0, with the search for lower states, in our DFT code, 2 runs (133 atoms): 16 to 19 s each on one H200.", "relaxations of the film with the guest taken out, in r²SCAN at the searches' cutoff, in our DFT code, 4 runs (132 atoms): 168 to 616 s each on 4 vCPUs (AMD EPYC, Intel Xeon).", "searches for saddles and their ends with a learned potential, and not DFT, 6 runs (133 atoms): 287 to 682 s each on one shared H100.", "saddles from proposed paths, in r²SCAN at the searches' cutoff, in our DFT code, 3 runs (133 atoms): 3,919 to 8,899 s each on 8 vCPUs (AMD EPYC, Intel Xeon).", "a stretch of the search for hops, in r²SCAN at the searches' cutoff, in our DFT code, 6 runs (133 atoms): 160 to 7,335 s each on 16 vCPUs (AMD EPYC, Intel Xeon, Intel Xeon 6975P-C).", "single points in HSE06, then DD-PBE0, with the search for lower states, in our DFT code, 9 runs (133 atoms): 91 to 332 s each on 16 vCPUs (AMD EPYC, AMD EPYC 9755, Intel Xeon, Intel Xeon Platinum 8375C).", "bands that could complete a lower chain, in r²SCAN at the searches' cutoff, in our DFT code (133 atoms): 41 s on one H100."]}